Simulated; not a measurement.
{"material": "amorphous Hf₄₇Zr₂₇Mg₁₆La₁₀ oxide", "family": "amorphous high-κ oxides", "design": {"base": "Hf", "second": "La", "second_percent": 10, "third": "Mg", "third_percent": 16, "fourth": "Zr", "fourth_percent": 27, "nitrogen": 0}, "nominal_atomic_percent": {"Hf": 16.85, "La": 3.58, "Mg": 5.73, "O": 64.16, "Zr": 9.68}, "method": "One cell of this glass, which learned potentials quenched from the melt and DFT then relaxed. One cell's values scatter about the glass's. Springs kept the hot anions from pairing. So fast a quench leaves more disorder than a real glass has, and the composition may really crystallise or unmix. VASP then calculated the cells in r²SCAN+rVV10 at one k-point, without spin. A cell counts as relaxed if no force is over 0.15 eV/Å. A learned potential proposes how the ions follow a strain or a field, and directions in which it slides are pinned. That can leave one cell's modulus a fifth too high. The moduli are Voigt's averages, an upper bound. Neighbours are counted within 1.32 times the cation's usual distance to its three nearest anions, and their means are over the cations. The mean bond length averages each kind of bond's median. The formation energy is from the elements' crystals and molecules, whose runs had their own cutoff and k-meshes, with no correction. The electrons' responses are plain r²SCAN's. The spectrum is of independent electrons on a finer mesh, with the empty bands raised by HSE06's shift. Tauc's line is fitted where α is 30,000 to 200,000 per cm, and no gap is given where it ends well below the cells' lowest transitions. The index is at 633 nm, from ε∞ in a finite field, with that spectrum's dispersion.", "check_against_measurements": {"summary": "Against measurements on dense films and bulk glasses of oxides and oxynitrides, this method's mean error, and its root-mean-square error in a change, were: density 1% low and 5% (45 cases); Young's modulus 18% low and 21% (29 cases); index 1% high and 3% (34 cases); dielectric constant κ 3% low and 37% (76 cases); Tauc gap 13% low and 23% (31 cases, and 1 with no value). Over amorphous materials of all sorts, they were 1% high and 2% for 50 bond lengths, and 1% high and 13% for 53 coordination numbers. No formation energy or thermal conductivity was compared.", "properties": {"density": {"bar": "met", "least_change_taken_as_resolved": "12%"}, "Young's modulus": {"bar": "missed, with an error in a change of 21% (23% among films), against a bar of 11% and 64% for predicting no change", "least_change_taken_as_resolved": "26%"}, "refractive index": {"bar": "missed, with an error in a change of 4.1% among films, against a bar of 3.5% and 19% for predicting no change", "least_change_taken_as_resolved": "7%"}, "dielectric constant κ": {"bar": "missed, with an error in a change of 37% (45% among films), against a bar of 15% and 90% for predicting no change", "least_change_taken_as_resolved": "57%"}, "Tauc gap": {"bar": "missed, with an error in a change of 23%, against a bar of 9% and 39% for predicting no change", "least_change_taken_as_resolved": "26%"}, "mean bond length": {"bar": "missed, with an error in a change of 2.7% among films, against a bar of 2% and 22% for predicting no change", "least_change_taken_as_resolved": "4%"}, "mean coordination number": {"bar": "missed, with an error in a change of 13% (15% among films), against a bar of 10% and 69% for predicting no change", "least_change_taken_as_resolved": "17%"}}}, "atoms_in_the_cell": {"Hf": 17, "La": 4, "Mg": 6, "O": 66, "Zr": 10}, "density_g_per_cm3": 7.119, "youngs_modulus_gpa": 134.211, "mean_coordination": 6.0, "mean_bond_length_angstrom": 2.144, "formation_energy_ev_per_atom": -3.611, "static_dielectric_constant": 19.505, "refractive_index": 2.054, "tauc_gap_ev": 5.4, "bulk_modulus_gpa": 125.517, "shear_modulus_gpa": 50.769, "electronic_dielectric_constant": 4.093, "hse06_gap_between_levels_at_gamma_ev": 5.111, "failures": [], "structure_from_the_learned_potential": {"cubic_cell_side_angstrom": 11.002, "positions_angstrom": {"Hf": [[8.069, 1.742, 10.423], [4.421, 8.568, 2.119], [10.062, 8.5, 2.328], [0.09, 10.308, 10.788], [10.987, 10.629, 5.646], [7.498, 9.906, 5.142], [2.554, 10.602, 8.657], [3.483, 10.883, 4.921], [5.461, 1.331, 7.482], [7.568, 6.271, 6.827], [4.71, 6.138, 4.67], [10.302, 7.154, 5.275], [7.673, 6.505, 3.342], [5.95, 0.957, 2.387], [5.262, 4.393, 0.992], [3.829, 2.074, 10.345], [10.383, 5.17, 8.163]], "La": [[1.916, 7.059, 10.718], [0.005, 3.656, 4.794], [2.573, 5.536, 7.137], [9.518, 0.815, 2.512]], "Mg": [[8.362, 9.0, 10.664], [7.843, 3.36, 2.836], [6.224, 4.121, 8.921], [10.906, 8.34, 8.167], [8.347, 10.525, 8.219], [2.01, 7.953, 3.921]], "O": [[6.199, 10.481, 7.974], [4.931, 2.368, 1.124], [0.767, 3.581, 7.322], [2.177, 2.506, 0.662], [5.662, 7.397, 3.183], [3.569, 5.337, 0.789], [6.662, 8.45, 9.928], [3.296, 10.083, 6.752], [3.629, 0.005, 10.457], [0.507, 8.671, 6.069], [1.088, 0.829, 9.681], [7.59, 10.81, 10.231], [9.74, 9.516, 9.315], [6.288, 5.87, 10.982], [0.934, 5.102, 1.2], [6.137, 2.574, 3.647], [0.25, 7.387, 3.508], [4.221, 7.227, 6.273], [0.329, 8.445, 0.793], [5.459, 10.215, 1.377], [8.837, 2.771, 4.38], [9.345, 9.949, 1.089], [9.365, 3.977, 1.333], [5.412, 9.961, 5.193], [4.221, 8.106, 0.214], [3.276, 9.371, 3.601], [6.958, 8.226, 6.46], [8.952, 1.563, 8.387], [0.214, 2.467, 2.578], [0.982, 0.172, 7.341], [0.791, 6.518, 8.571], [6.706, 5.784, 5.069], [7.392, 10.889, 3.407], [10.741, 3.617, 9.592], [7.517, 3.683, 10.299], [1.579, 0.531, 4.496], [9.408, 7.063, 7.181], [8.516, 8.21, 4.166], [7.127, 0.845, 6.063], [4.326, 4.451, 5.755], [8.635, 7.164, 1.56], [10.339, 10.036, 3.759], [1.367, 9.187, 9.472], [4.635, 3.87, 9.988], [2.654, 6.151, 4.438], [3.545, 1.52, 8.349], [10.3, 1.679, 6.145], [7.552, 1.788, 1.45], [9.241, 5.657, 4.255], [2.742, 7.329, 2.17], [2.38, 3.367, 3.616], [9.945, 1.413, 0.108], [9.117, 10.149, 6.365], [3.948, 1.062, 3.216], [8.77, 4.454, 7.004], [6.27, 5.973, 8.227], [9.295, 5.969, 9.705], [0.347, 5.668, 6.029], [3.468, 6.378, 9.023], [4.305, 1.562, 5.788], [4.284, 9.042, 8.841], [7.038, 4.947, 2.149], [5.784, 1.414, 9.658], [0.958, 0.023, 1.531], [4.537, 4.75, 3.042], [6.514, 2.984, 7.383]], "Zr": [[1.966, 1.427, 2.432], [5.191, 7.037, 9.777], [0.065, 1.878, 8.196], [4.323, 3.018, 4.352], [5.559, 10.23, 10.131], [8.332, 5.347, 0.273], [8.283, 2.416, 6.33], [2.505, 5.281, 2.49], [0.154, 3.328, 0.566], [5.062, 8.918, 6.957]]}}, "structure_relaxed_by_dft": {"cubic_cell_side_angstrom": 10.999, "positions_angstrom": {"Hf": [[8.044, 1.735, 10.408], [4.42, 8.559, 2.119], [10.056, 8.504, 2.32], [0.087, 10.318, 10.781], [10.986, 10.63, 5.646], [7.497, 9.9, 5.154], [2.558, 10.596, 8.654], [3.493, 10.879, 4.933], [5.467, 1.317, 7.49], [7.567, 6.28, 6.841], [4.725, 6.123, 4.661], [10.279, 7.168, 5.26], [7.671, 6.501, 3.336], [5.951, 0.954, 2.395], [5.28, 4.377, 0.989], [3.82, 2.07, 10.35], [10.387, 5.167, 8.148]], "La": [[1.908, 7.067, 10.705], [0.001, 3.665, 4.793], [2.566, 5.563, 7.105], [9.504, 0.82, 2.493]], "Mg": [[8.357, 8.991, 10.655], [7.851, 3.357, 2.832], [6.21, 4.115, 8.906], [10.9, 8.348, 8.154], [8.338, 10.517, 8.228], [2.022, 7.946, 3.917]], "O": [[6.2, 10.463, 7.98], [4.928, 2.349, 1.118], [0.788, 3.592, 7.321], [2.183, 2.51, 0.675], [5.667, 7.388, 3.18], [3.603, 5.363, 0.773], [6.657, 8.43, 9.918], [3.288, 10.074, 6.752], [3.625, 0.005, 10.462], [0.508, 8.675, 6.058], [1.096, 0.842, 9.683], [7.579, 10.795, 10.235], [9.735, 9.519, 9.314], [6.294, 5.882, 0.006], [0.945, 5.098, 1.181], [6.147, 2.573, 3.654], [0.255, 7.411, 3.508], [4.226, 7.229, 6.248], [0.332, 8.455, 0.789], [5.465, 10.206, 1.387], [8.845, 2.747, 4.371], [9.339, 9.946, 1.082], [9.36, 3.969, 1.325], [5.411, 9.963, 5.203], [4.221, 8.131, 0.202], [3.291, 9.373, 3.597], [6.961, 8.229, 6.46], [8.94, 1.565, 8.394], [0.212, 2.464, 2.574], [0.972, 0.157, 7.348], [0.779, 6.528, 8.569], [6.719, 5.796, 5.078], [7.383, 10.884, 3.417], [10.741, 3.614, 9.582], [7.466, 3.681, 10.328], [1.584, 0.531, 4.503], [9.406, 7.075, 7.175], [8.523, 8.196, 4.175], [7.124, 0.839, 6.075], [4.333, 4.449, 5.756], [8.634, 7.159, 1.559], [10.313, 10.047, 3.764], [1.359, 9.193, 9.463], [4.63, 3.866, 9.985], [2.668, 6.148, 4.428], [3.541, 1.51, 8.35], [10.3, 1.68, 6.15], [7.541, 1.781, 1.439], [9.254, 5.647, 4.234], [2.748, 7.325, 2.162], [2.373, 3.372, 3.626], [9.931, 1.407, 0.096], [9.115, 10.144, 6.378], [3.955, 1.064, 3.226], [8.772, 4.457, 6.993], [6.267, 5.969, 8.236], [9.266, 5.955, 9.676], [0.336, 5.678, 6.028], [3.46, 6.382, 8.998], [4.303, 1.561, 5.8], [4.266, 9.046, 8.84], [7.039, 4.94, 2.156], [5.789, 1.408, 9.651], [0.95, 0.027, 1.53], [4.546, 4.734, 3.035], [6.507, 2.983, 7.375]], "Zr": [[1.962, 1.422, 2.45], [5.179, 7.012, 9.795], [0.07, 1.882, 8.185], [4.324, 3.01, 4.355], [5.55, 10.203, 10.149], [8.326, 5.352, 0.271], [8.276, 2.42, 6.326], [2.524, 5.276, 2.469], [0.157, 3.321, 0.562], [5.054, 8.909, 6.967]]}}, "run_times": ["melt and quench on the learned potential PET-MAD-S 1.6 (with VASP's single points, to correct its pressure), 6 runs (98 to 103 atoms): 6,866 to 9,619 s each on 4 vCPUs (AMD EPYC).", "r²SCAN+rVV10 relaxation in VASP, 6 runs (98 to 103 atoms): 405 to 6,585 s each on 16 vCPUs (AMD EPYC, Intel Xeon).", "r²SCAN response to a field in VASP, 4 runs (98 to 103 atoms): 1,677 to 3,798 s each on 16 vCPUs (AMD EPYC, Intel Xeon).", "r²SCAN+rVV10 force constants in VASP, 4 runs (98 to 103 atoms): 494 to 1,616 s each on 16 vCPUs (AMD EPYC, Intel Xeon).", "r²SCAN+rVV10 elastic constants in VASP, 6 runs (98 to 103 atoms): 1,214 to 2,969 s each on 16 vCPUs (AMD EPYC, Intel Xeon).", "HSE06 levels in VASP, 4 runs (98 to 103 atoms): 330 to 475 s each on 16 vCPUs (AMD EPYC, Intel Xeon).", "r²SCAN optical spectrum in VASP, 4 runs (98 to 103 atoms): 862 to 1,128 s each on 16 vCPUs (AMD EPYC, Intel Xeon).", "r²SCAN response to a field in VASP (again, by damped steps, as the Born charges had missed their sum rule) (98 atoms): 1,475 s on 16 vCPUs (Intel Xeon)."]}